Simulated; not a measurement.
{"formula": "LiAcPd2Ge2", "space_group": "P-3m1", "property": "band gap", "method": {"name": "HSE06, without phonons or spin–orbit coupling", "program": "dft", "known_error": "In our tests HSE06 closed several narrow gaps, of up to 0.3 eV, and an optical one of 0.75 eV. A zero can also be false where the real crystal has a lower symmetry."}, "structure": {"cell": {"a": 4.339, "c": 7.228}, "sites": [["Li", "1a", 0, 0, 0], ["Ac", "1b", 0, 0, 0.5], ["Pd", "2d", "1/3", "2/3", 0.1351], ["Ge", "2d", "1/3", "2/3", 0.7898]], "relaxed_in": "r²SCAN", "starting_structure": "a calculated one from the Alexandria database"}, "values": {"band_gap_eV": 0.0, "band_gap_with_spin_orbit_eV": null}, "ground_state": {"method": "r²SCAN", "program": "dft", "energy_above_hull_meV_per_atom": 0, "band_gap_eV": 0.0, "band_gap_with_spin_orbit_eV": 0.0, "magnetic_order": "none"}, "notes_on_the_results": {"notes": ["HSE06 with spin–orbit coupling wasn't run, since so plain a metal would have no gap with it either."]}, "run_times": {"this_property": ["HSE06 single point with band energies (6 atoms, 144 k-points, bands at 6 k-points): 41 s on 16 vCPUs (Intel Xeon)."]}}